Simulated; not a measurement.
{"material": "amorphous Si₄₀Hf₃₂Ta₂₈ oxide", "family": "amorphous high-κ oxides", "design": {"base": "Hf", "second": "Ta", "second_percent": 28, "third": "Si", "third_percent": 40, "fourth": null, "fourth_percent": 0, "nitrogen": 0}, "nominal_atomic_percent": {"Hf": 10.19, "O": 68.15, "Si": 12.74, "Ta": 8.92}, "method": "One cell of this glass, which learned potentials quenched from the melt and DFT then relaxed. One cell's values scatter about the glass's. Springs kept the hot anions from pairing. So fast a quench leaves more disorder than a real glass has, and the composition may really crystallise or unmix. VASP then calculated the cells in r²SCAN+rVV10 at one k-point, without spin. A cell counts as relaxed if no force is over 0.15 eV/Å. A learned potential proposes how the ions follow a strain or a field, and directions in which it slides are pinned. That can leave one cell's modulus a fifth too high. The moduli are Voigt's averages, an upper bound. Neighbours are counted within 1.32 times the cation's usual distance to its three nearest anions, and their means are over the cations. The mean bond length averages each kind of bond's median. The formation energy is from the elements' crystals and molecules, whose runs had their own cutoff and k-meshes, with no correction. The electrons' responses are plain r²SCAN's. The spectrum is of independent electrons on a finer mesh, with the empty bands raised by HSE06's shift. Tauc's line is fitted where α is 30,000 to 200,000 per cm, and no gap is given where it ends well below the cells' lowest transitions. The index is at 633 nm, from ε∞ in a finite field, with that spectrum's dispersion.", "check_against_measurements": {"summary": "Against measurements on dense films and bulk glasses of oxides and oxynitrides, this method's mean error, and its root-mean-square error in a change, were: density 1% low and 5% (45 cases); Young's modulus 18% low and 21% (29 cases); index 1% high and 3% (34 cases); dielectric constant κ 3% low and 37% (76 cases); Tauc gap 13% low and 23% (31 cases, and 1 with no value). Over amorphous materials of all sorts, they were 1% high and 2% for 50 bond lengths, and 1% high and 13% for 53 coordination numbers. No formation energy or thermal conductivity was compared.", "properties": {"density": {"bar": "met", "least_change_taken_as_resolved": "12%"}, "Young's modulus": {"bar": "missed, with an error in a change of 21% (23% among films), against a bar of 11% and 64% for predicting no change", "least_change_taken_as_resolved": "26%"}, "refractive index": {"bar": "missed, with an error in a change of 4.1% among films, against a bar of 3.5% and 19% for predicting no change", "least_change_taken_as_resolved": "7%"}, "dielectric constant κ": {"bar": "missed, with an error in a change of 37% (45% among films), against a bar of 15% and 90% for predicting no change", "least_change_taken_as_resolved": "57%"}, "Tauc gap": {"bar": "missed, with an error in a change of 23%, against a bar of 9% and 39% for predicting no change", "least_change_taken_as_resolved": "26%"}, "mean bond length": {"bar": "missed, with an error in a change of 2.7% among films, against a bar of 2% and 22% for predicting no change", "least_change_taken_as_resolved": "4%"}, "mean coordination number": {"bar": "missed, with an error in a change of 13% (15% among films), against a bar of 10% and 69% for predicting no change", "least_change_taken_as_resolved": "17%"}}}, "atoms_in_the_cell": {"Hf": 10, "O": 69, "Si": 12, "Ta": 10}, "density_g_per_cm3": 6.517, "youngs_modulus_gpa": 99.578, "mean_coordination": 5.156, "mean_bond_length_angstrom": 1.897, "formation_energy_ev_per_atom": -3.184, "static_dielectric_constant": 14.82, "refractive_index": 1.927, "tauc_gap_ev": 4.717, "bulk_modulus_gpa": 77.295, "shear_modulus_gpa": 38.738, "electronic_dielectric_constant": 3.602, "hse06_gap_between_levels_at_gamma_ev": 4.576, "failures": [], "structure_from_the_learned_potential": {"cubic_cell_side_angstrom": 11.012, "positions_angstrom": {"Hf": [[5.434, 5.319, 2.54], [1.716, 9.633, 8.203], [9.323, 10.776, 10.479], [4.854, 4.357, 9.397], [2.843, 5.753, 0.641], [6.631, 6.143, 7.208], [0.077, 2.542, 3.299], [8.647, 4.504, 4.594], [7.353, 2.796, 7.046], [3.287, 2.071, 6.868]], "O": [[4.76, 5.173, 0.607], [8.073, 4.955, 6.427], [5.182, 5.391, 4.558], [1.259, 8.617, 4.266], [7.125, 7.726, 0.118], [4.014, 2.717, 8.546], [9.78, 3.975, 2.695], [9.864, 8.895, 10.983], [7.507, 2.858, 4.903], [5.24, 2.277, 5.838], [10.244, 0.863, 4.099], [6.984, 7.644, 5.898], [7.335, 1.167, 3.0], [1.201, 2.478, 7.123], [4.641, 6.201, 6.982], [10.428, 1.129, 9.455], [1.7, 3.275, 4.092], [0.978, 5.436, 7.064], [8.423, 9.556, 6.952], [4.749, 0.415, 3.695], [3.066, 10.035, 10.167], [2.769, 6.337, 5.098], [0.053, 4.151, 9.121], [5.962, 6.144, 9.27], [7.414, 4.682, 2.625], [5.152, 9.3, 0.883], [6.808, 1.121, 7.949], [2.802, 5.22, 9.564], [7.512, 9.401, 2.054], [7.632, 1.224, 10.447], [6.191, 3.347, 10.414], [5.779, 9.859, 6.632], [5.242, 8.599, 9.449], [2.643, 1.699, 10.576], [1.548, 7.669, 8.639], [0.762, 1.942, 1.58], [10.591, 7.47, 2.131], [9.93, 9.416, 3.941], [10.165, 6.828, 9.213], [0.769, 10.384, 6.449], [10.27, 7.684, 6.192], [7.711, 7.543, 8.481], [2.663, 0.515, 8.324], [10.601, 9.542, 8.606], [3.241, 1.217, 1.876], [3.288, 7.612, 0.025], [10.503, 3.915, 5.106], [4.206, 8.75, 4.89], [5.996, 7.24, 2.433], [3.143, 9.521, 2.631], [3.261, 9.02, 7.221], [9.404, 0.14, 1.425], [5.154, 3.247, 2.992], [3.352, 6.51, 2.552], [8.574, 3.238, 0.576], [8.839, 6.463, 4.076], [3.585, 0.248, 5.995], [7.59, 10.068, 9.592], [1.896, 0.315, 3.872], [3.174, 4.117, 6.035], [0.583, 6.021, 4.128], [7.483, 10.077, 4.632], [5.103, 0.463, 9.83], [9.371, 2.292, 6.87], [6.071, 4.164, 7.762], [0.846, 6.211, 0.023], [8.434, 3.234, 8.914], [2.47, 3.822, 1.159], [8.949, 5.78, 0.755]], "Si": [[7.141, 9.249, 5.974], [4.16, 8.87, 10.661], [6.529, 7.622, 9.646], [6.407, 8.408, 1.431], [6.664, 0.376, 9.353], [2.273, 2.237, 1.05], [3.325, 0.101, 3.011], [4.226, 9.808, 6.206], [4.052, 5.488, 5.694], [3.483, 0.633, 9.72], [8.658, 4.441, 1.604], [7.704, 2.87, 10.292]], "Ta": [[1.283, 4.717, 5.325], [10.195, 7.106, 0.262], [0.452, 10.443, 4.677], [10.363, 7.447, 4.029], [9.534, 8.269, 7.784], [5.849, 1.977, 4.063], [1.062, 5.866, 8.915], [2.995, 7.95, 3.75], [8.441, 10.701, 3.032], [10.624, 2.549, 8.203]]}}, "structure_relaxed_by_dft": {"cubic_cell_side_angstrom": 10.866, "positions_angstrom": {"Hf": [[5.359, 5.215, 2.542], [1.704, 9.568, 8.239], [9.28, 10.617, 10.3], [4.828, 4.338, 9.281], [2.825, 5.691, 0.637], [6.58, 6.11, 7.031], [0.163, 2.45, 3.3], [8.561, 4.389, 4.501], [7.203, 2.713, 6.877], [3.27, 1.988, 6.651]], "O": [[4.754, 5.094, 0.576], [8.005, 4.846, 6.34], [5.245, 5.301, 4.613], [1.224, 8.497, 4.32], [7.0, 7.612, 0.16], [4.051, 2.458, 8.493], [9.715, 3.898, 2.66], [9.665, 8.756, 0.058], [7.414, 2.764, 4.778], [5.215, 2.126, 5.754], [10.01, 0.845, 4.05], [6.94, 7.664, 5.772], [7.241, 1.233, 2.741], [1.213, 2.622, 6.865], [4.584, 6.27, 6.942], [10.402, 1.144, 9.282], [1.836, 3.14, 4.078], [0.957, 5.432, 6.985], [8.342, 9.538, 6.876], [4.637, 0.343, 3.541], [2.975, 9.989, 9.962], [2.744, 6.187, 5.041], [0.03, 4.099, 8.999], [5.958, 6.044, 9.135], [7.311, 4.526, 2.579], [5.077, 9.261, 0.892], [6.731, 1.052, 7.832], [2.809, 5.117, 9.42], [7.426, 9.253, 2.131], [7.623, 1.171, 10.267], [6.153, 3.268, 10.25], [5.63, 9.751, 6.617], [5.136, 8.492, 9.315], [2.505, 1.81, 10.325], [1.507, 7.609, 8.634], [0.677, 1.95, 1.49], [10.547, 7.362, 2.165], [9.701, 9.263, 3.991], [10.008, 6.74, 9.127], [0.682, 10.33, 6.462], [10.128, 7.578, 6.16], [7.609, 7.48, 8.337], [2.652, 0.573, 8.083], [10.43, 9.488, 8.649], [3.142, 1.138, 1.714], [3.232, 7.57, 0.084], [10.403, 3.723, 5.035], [4.187, 8.57, 4.8], [5.852, 7.155, 2.46], [2.992, 9.334, 2.563], [3.109, 8.883, 7.099], [9.369, 0.116, 1.401], [4.999, 3.168, 2.977], [3.306, 6.313, 2.556], [8.578, 3.168, 0.507], [8.661, 6.353, 4.011], [3.434, 0.191, 5.74], [7.504, 9.844, 9.494], [1.738, 0.348, 3.721], [3.242, 4.062, 6.096], [0.536, 5.853, 4.187], [7.274, 10.28, 4.646], [5.061, 0.448, 9.759], [9.214, 2.13, 6.715], [5.902, 4.116, 7.565], [0.844, 6.064, 0.067], [8.363, 3.205, 8.713], [2.449, 3.792, 1.214], [8.777, 5.714, 0.788]], "Si": [[7.035, 9.283, 5.909], [4.057, 8.861, 10.516], [6.442, 7.558, 9.527], [6.291, 8.325, 1.463], [6.594, 0.312, 9.237], [2.187, 2.233, 0.978], [3.181, 0.068, 2.889], [4.106, 9.634, 6.101], [4.053, 5.445, 5.692], [3.552, 1.015, 9.387], [8.58, 4.328, 1.579], [7.669, 2.812, 10.107]], "Ta": [[1.318, 4.518, 5.36], [10.06, 6.994, 0.327], [0.376, 10.288, 4.689], [10.215, 7.298, 4.054], [9.397, 8.211, 7.738], [5.783, 1.845, 3.923], [1.035, 5.796, 8.831], [2.925, 7.79, 3.713], [8.369, 10.635, 2.983], [10.453, 2.528, 8.028]]}}, "run_times": ["melt and quench on the learned potential PET-MAD-S 1.6 (with VASP's single points, to correct its pressure), 6 runs (97 to 101 atoms): 7,497 to 9,800 s each on 4 vCPUs (AMD EPYC).", "r²SCAN+rVV10 relaxation in VASP, 6 runs (97 to 101 atoms): 288 to 927 s each on 16 vCPUs (AMD EPYC, Intel Xeon).", "r²SCAN response to a field in VASP, 4 runs (97 to 101 atoms): 1,549 to 2,278 s each on 16 vCPUs (AMD EPYC, Intel Xeon).", "r²SCAN+rVV10 force constants in VASP, 4 runs (97 to 101 atoms): 482 to 848 s each on 16 vCPUs (AMD EPYC, Intel Xeon).", "r²SCAN+rVV10 elastic constants in VASP, 6 runs (97 to 101 atoms): 674 to 1,284 s each on 16 vCPUs (AMD EPYC, Intel Xeon).", "HSE06 levels in VASP, 4 runs (97 to 101 atoms): 158 to 274 s each on 16 vCPUs (AMD EPYC, Intel Xeon).", "r²SCAN optical spectrum in VASP, 4 runs (97 to 101 atoms): 344 to 970 s each on 16 vCPUs (AMD EPYC, Intel Xeon).", "r²SCAN response to a field in VASP (again, by damped steps, as the Born charges had missed their sum rule), 2 runs (97 to 101 atoms): 1,458 to 1,777 s each on 16 vCPUs (AMD EPYC)."]}